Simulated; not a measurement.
{"formula": "SrB2Se4", "space_group": "Cc", "property": "Bader charges", "method": {"name": "r²SCAN, with Bader's analysis of the density", "program": "our DFT code", "known_error": "In our tests on over 100 crystals, our DFT code's and VASP's mean charges of an element differed by 0.01 e in the median, and by about 0.3 e at most, in perchlorates, where our DFT code's match a calculation with all the electrons."}, "notes": ["Sites are numbered by element in the order of the structure's list, and are given only where an element's atoms differ by 0.05 e or more.", "A Bader charge is not an oxidation state: in a salt it's usually smaller, and in an alloy it also counts how the atoms share the space.", "Our own script averages the atoms' charges, and gives any maximum of the density on a bond between two like atoms of a non-metal or metalloid to those atoms.", "The remaining notes are on the crystal's structure and ground state.", "The gap in r²SCAN is typically 20 to 30% too narrow, by our tests."], "caution": "The crystal's structure or ground state is in some doubt; see the notes after the results.", "values": {"mean_charges_e": {"Sr": 1.58, "B": 0.92, "Se": -0.86}, "charges_of_unlike_sites_e": {"B1": 0.85, "B2": 0.99, "Se1": -0.97, "Se2": -0.79, "Se3": -0.82, "Se4": -0.85}, "mean_basin_volumes_Å3": {"Sr": 21.7, "B": 7.0, "Se": 32.4}}, "structure": {"cell": {"a": 6.882, "b": 16.039, "c": 6.402, "beta": 110.77}, "sites": [["Sr", "4a", 0, 0.1579, 0], ["B", "4a", 0.0813, 0.4809, 0.8848], ["B", "4a", 0.3051, 0.1376, 0.5591], ["Se", "4a", 0.0969, 0.2232, 0.4978], ["Se", "4a", 0.2732, 0.4929, 0.7064], ["Se", "4a", 0.3168, 0.0556, 0.7849], ["Se", "4a", 0.4714, 0.1403, 0.3676]], "relaxed_in": "r²SCAN", "starting_structure": "a calculated one from the Open Quantum Materials Database"}, "ground_state": {"method": "r²SCAN", "program": "our DFT code", "energy_above_hull_meV_per_atom": 35, "magnetic_order": "none"}, "notes_on_the_results": {"notes": ["The remaining notes are on the crystal's structure and ground state.", "Another structure of this formula, one from our own calculations in space group Cccm, lies 26 meV per atom below the crystal."]}, "run_times": {"this_property": ["Our DFT code, r²SCAN single point with Bader charges (14 atoms, 120 k-points): 27 s on 4 vCPUs (AMD EPYC)."]}}